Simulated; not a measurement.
{"formula": "Zr2N2Se", "space_group": "Immm", "property": "Bader charges", "method": {"name": "r²SCAN, with Bader's analysis of the density", "program": "our DFT code", "known_error": "In our tests on over 100 crystals, our DFT code's and VASP's mean charges of an element differed by 0.01 e in the median, and by about 0.3 e at most, in perchlorates, where our DFT code's match a calculation with all the electrons."}, "notes": ["A Bader charge is not an oxidation state: in a salt it's usually smaller, and in an alloy it also counts how the atoms share the space.", "Our own script averages the atoms' charges, and gives any maximum of the density on a bond between two like atoms of a non-metal or metalloid to those atoms.", "The remaining notes are on the crystal's structure and ground state.", "The gap in r²SCAN is typically 20 to 30% too narrow, by our tests."], "caution": "The crystal's structure or ground state is in some doubt; see the notes after the results.", "values": {"mean_charges_e": {"Zr": 2.33, "N": -1.7, "Se": -1.25}, "mean_basin_volumes_Å3": {"Zr": 11.9, "N": 15.3, "Se": 35.5}}, "structure": {"cell": {"a": 3.626, "b": 4.123, "c": 12.031}, "sites": [["Zr", "4i", 0, 0, 0.1768], ["N", "4j", 0.5, 0, 0.2724], ["Se", "2b", 0, 0.5, 0.5]], "relaxed_in": "r²SCAN", "starting_structure": "a calculated one from the Alexandria database"}, "ground_state": {"method": "r²SCAN", "program": "our DFT code", "energy_above_hull_meV_per_atom": 53, "magnetic_order": "none"}, "notes_on_the_results": {"notes": ["The remaining notes are on the crystal's structure and ground state.", "The crystal lies 53 meV per atom above another structure of this formula, one from the Materials Project in space group P6_3/mmc."]}, "run_times": {"this_property": ["Our DFT code, r²SCAN single point with Bader charges (5 atoms, 405 k-points): 9 s on 4 vCPUs (Intel Xeon)."]}}